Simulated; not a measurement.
{"material": "amorphous LaAlO₃", "defect": "Nb in place of Al", "method": "These results are calculated by density functional theory, in the hybrid HSE06 unless a key names another functional. The film is modelled by 6 periodic cells, with no surface, which were chosen from 8 for a low energy and a wide gap. First the learned potential PET-MAD-S 1.6 quenched them from the melt at about 60 K/ps, with springs to keep hot anions from pairing. r²SCAN then aged each by keeping whichever of over 100 local disturbances lowered it, and r²SCAN+rVV10 relaxed it to zero stress. Plain r²SCAN then relaxed its atoms once more. Each site is a random Al atom of a cell. The film only relaxes about the defect, and isn't melted or annealed with it, so an impurity that was there during growth may be bonded otherwise. Our plane-wave PAW DFT code relaxed each charge at fixed volume and spin, first in r²SCAN (500 eV) from distorted starts and from the neighbouring charges' structures, and then in HSE06 (450 eV) from the best of those, at the k-point (¼, ¼, ¼), with Γ too for the band edges. Spin–orbit coupling and zero-point motion are left out. Charged cells have Kumagai and Oba's correction, and vertical levels that of Gake et al., both in our own code, with the film's dielectric constants from perturbation theory in r²SCAN, at Γ in one to three of its cells.", "known_error": "In our tests, mostly on vacancies, H and main-group guests in oxides and nitrides, a site's thermodynamic level in HSE06 moved by 0.05 eV in VASP at the same structures (root mean square), by 0.2 in a cell four times as large, and by 0.2 with 60% more starts, which moved a mean of six sites by 0.1. Most hardly moved, and a few by 1 eV or more. Those starts moved HSE06's vertical levels by 0.4 eV, and formation energies in both HSE06 and r²SCAN by 0.2, apart from two sites in Si₃N₄. Where we compared them, HSE06's gaps of such cells lay from about 1.5 eV under measured ones (SiO₂ and AlN) to about 1 over (Nb₂O₅), so whether a level near an edge is in a real film's gap isn't settled.", "check_against_measurements": "In HSE06, eleven vertical levels in amorphous oxides were 0.9 eV from measured absorption, photoemission and detrapping energies (root mean square), which misses our bar of 0.6, though an absorption also has the attraction that these leave out. The error in a change was 1.2 eV, against 2.1 for predicting none. HSE06's thermodynamic levels in two silicate glasses failed against redox potentials in melts: under 80% of pairs were in order, and changes were worse than predicting none. A melt compensates each charge and these cells don't, and the errors follow the defect's charge, by about 1 eV for each unit.", "definitions": "A level is the Fermi level at which two relaxed charges are equal in energy, whatever barrier lies between them. A vertical level keeps the atoms of its first charge, and has no attraction between electron and hole. Each method's edges are its own highest filled and lowest empty levels of the same cell with nothing added. They can be tail states, and they and the film's own traps can lie on the miscoordinated atoms that a fast quench leaves. U is the level at which a charge gains an electron less that at which it loses one. It is given only at sites where every carrier is on or beside the defect, and the spin on the Nb changes in both steps with no bond between anions made or broken, so its mean needn't be the difference of the mean levels. A carrier counts as spread if under about half of it lies in a sphere of 15 atoms' volume. So small a cell can't hold a shallow, hydrogen-like state. A state with no unpaired electron is spin-restricted. Each method has its own state of each charge, which is the lowest that it found, except that one with a spread carrier has to be 0.7 eV lower to count, and one with a carrier trapped elsewhere 0.5 eV. Charges that weren't tried can be lower, as the film itself can trap further carriers. A bond is any contact within 0.45 Å of the covalent radii's sum that no third atom bridges at over 80°. Formation energies have the Fermi level at the method's own valence edge, and exchange atoms with bcc Nb and fcc Al. They leave out what the glass itself gained, where undoing the defect shows a gain. If the Nb held all the change, its formal valence would be the charge plus 3. An atom's spin or share is that in its Voronoi cell.", "charges_tried": ["+2", "+1", "0", "−1"], "site": "5 of 6", "place_angstrom": [12.08, 1.27, 9.54], "bonds_of_the_Al_that_was_there_in_r2scan": "O at 1.77, O at 1.78, O at 1.79, O at 1.79 Å", "the_host_cells_atoms_by_number_of_bonds_in_r2scan": {"Al": {"4": 17, "5": 4}, "La": {"5": 2, "6": 3, "7": 13, "8": 3}, "O": {"3": 23, "4": 38, "5": 2}}, "structure_before_relaxing_made_from_the_r2scan_host": {"lattice_angstrom": [[12.096, -0.073, 0.108], [-0.079, 11.02, -0.047], [0.104, -0.046, 11.244]], "positions_angstrom": {"Al1": [0.77, 8.32, 5.55], "Al2": [2.89, 8.77, 4.11], "Al3": [4.6, 5.72, 1.09], "Al4": [5.71, 1.34, 2.55], "Al5": [9.34, 0.6, 2.74], "Al6": [5.94, 9.63, 8.11], "Al7": [11.64, 0.06, 6.78], "Al8": [9.26, 5.46, 4.61], "Al9": [7.1, 4.08, 8.03], "Al10": [11.42, 5.72, 6.35], "Al11": [1.93, 6.3, 7.54], "Al12": [6.08, 7.78, 10.46], "Al13": [5.08, 6.49, 6.6], "Al14": [11.59, 6.5, 3.32], "Al15": [3.02, 8.82, 7.15], "Al16": [7.51, 5.33, 10.33], "Al17": [8.92, 10.6, 7.87], "Al18": [7.37, 9.77, 1.69], "Al19": [9.85, -0.16, 10.96], "Al20": [2.77, 9.16, 10.23], "La21": [2.31, 1.0, 4.18], "La22": [10.64, 4.57, 9.66], "La23": [2.7, 2.01, 0.45], "La24": [9.86, 9.1, 4.39], "La25": [9.48, 7.28, 0.85], "La26": [8.74, 2.22, 5.39], "La27": [1.43, 6.04, 11.43], "La28": [11.6, 3.18, 2.11], "La29": [7.63, 3.83, 2.19], "La30": [2.76, 5.39, 3.71], "La31": [8.23, 7.25, 7.61], "La32": [3.66, 0.78, 8.26], "La33": [4.22, 4.38, 9.4], "La34": [6.47, 6.92, 3.92], "La35": [6.75, 1.45, 10.27], "La36": [4.19, 9.48, 1.5], "La37": [0.3, 10.07, 1.31], "La38": [5.9, 10.49, 5.09], "La39": [1.32, 3.11, 7.17], "La40": [5.02, 3.24, 5.57], "La41": [11.62, 8.39, 9.1], "O42": [11.49, 2.68, 8.63], "O43": [7.3, 10.29, 7.16], "O44": [4.6, 9.65, 7.0], "O45": [2.32, 9.49, 5.63], "O46": [11.35, 8.01, 2.48], "O47": [9.45, 2.34, 2.91], "O48": [8.75, 7.04, 5.16], "O49": [3.62, 3.14, 7.52], "O50": [7.16, 2.69, 7.01], "O51": [4.24, 8.27, 10.6], "O52": [6.11, 10.66, 2.53], "O53": [11.71, 9.58, 5.78], "O54": [2.76, 3.28, 4.66], "O55": [4.47, 2.16, 10.04], "O56": [4.62, 8.75, 3.91], "O57": [11.27, 0.91, 11.1], "O58": [-0.23, -0.1, 8.42], "O59": [3.54, 6.91, 1.84], "O60": [8.41, 5.06, 8.61], "O61": [12.29, 3.92, 11.41], "O62": [4.32, 0.97, 5.65], "O63": [11.53, 6.98, 5.07], "O64": [2.51, 9.65, 8.6], "O65": [7.77, 4.57, 4.43], "O66": [1.98, 5.44, 9.04], "O67": [6.65, 3.78, 9.73], "O68": [1.1, 1.65, 2.17], "O69": [12.77, 1.2, 6.09], "O70": [11.29, 6.51, 10.73], "O71": [5.56, -0.17, 9.3], "O72": [1.31, 8.35, 10.8], "O73": [10.83, -0.25, 2.89], "O74": [5.66, 6.04, -0.34], "O75": [2.19, 9.79, 2.88], "O76": [5.73, 5.24, 2.34], "O77": [1.04, 5.3, 6.37], "O78": [2.63, 10.62, 0.06], "O79": [8.4, 11.07, 4.15], "O80": [8.85, 0.26, 9.56], "O81": [6.43, 9.0, 0.47], "O82": [10.46, 9.27, 11.1], "O83": [8.1, 8.48, 2.64], "O84": [10.34, 4.51, 5.63], "O85": [10.87, 6.28, 7.9], "O86": [10.03, 5.63, 3.01], "O87": [1.72, 1.71, 9.43], "O88": [9.61, 9.0, 7.96], "O89": [6.29, 7.61, 6.07], "O90": [1.84, 7.41, 4.37], "O91": [8.64, 4.79, 0.24], "O92": [3.54, 7.05, 7.26], "O93": [5.81, 5.16, 7.52], "O94": [4.0, 1.18, 2.36], "O95": [3.38, 4.54, 0.5], "O96": [6.25, 8.08, 8.74], "O97": [9.91, 0.51, 6.69], "O98": [7.94, 7.06, 10.34], "O99": [1.18, 7.84, 7.22], "O100": [4.66, 5.67, 5.09], "O101": [8.62, 0.02, 1.17], "O102": [6.44, 2.14, 1.2], "O103": [12.73, 5.33, 2.68], "O104": [6.43, 2.05, 4.0], "Nb105": [12.08, 1.27, 9.54]}}, "gap_in_hse06_ev": 5.19, "gap_in_r2scan_ev": 4.09, "levels": [{"charges": "+2/+1", "above_valence_edge_in_hse06_ev": 3.99, "below_conduction_edge_in_hse06_ev": 1.21, "above_valence_edge_in_r2scan_ev": 3.2}, {"charges": "+1/0", "above_valence_edge_in_hse06_ev": 4.43, "below_conduction_edge_in_hse06_ev": 0.77, "above_valence_edge_in_r2scan_ev": 3.54}, {"charges": "0/−1", "above_valence_edge_in_hse06_ev": 5.07, "below_conduction_edge_in_hse06_ev": 0.12, "above_valence_edge_in_r2scan_ev": 4.17}], "vertical_levels": [{"from_charge": "+2", "to_charge": "+1", "above_valence_edge_in_hse06_ev": 5.25, "below_conduction_edge_in_hse06_ev": -0.05, "notes_on_hse06": ["Here it lies within the conduction band."]}, {"from_charge": "+1", "to_charge": "+2", "above_valence_edge_in_hse06_ev": 2.63, "below_conduction_edge_in_hse06_ev": 2.56}, {"from_charge": "0", "to_charge": "+1", "above_valence_edge_in_hse06_ev": 3.17, "below_conduction_edge_in_hse06_ev": 2.03}, {"from_charge": "−1", "to_charge": "0", "above_valence_edge_in_hse06_ev": 4.26, "below_conduction_edge_in_hse06_ev": 0.93}], "u_by_charge_in_hse06_ev": {"+1": 0.44, "0": 0.65}, "states_in_hse06": [{"charge": "+2", "unpaired_electrons": 0, "lowest_of_the_charges_tried_at_fermi_levels": "below 3.99 eV", "formation_energy_in_r2scan_ev": -3.8, "correction_included_in_hse06_ev": 0.75, "bonds_of_the_added_Nb": "O at 1.81, O at 1.85, O at 1.97, O at 1.98, O at 2.06 Å", "unpaired_electrons_tried_in_either_method": [0], "starts": {"HSE06": 1, "r²SCAN": 7}, "largest_force_ev_per_angstrom": 0.042, "relaxed_positions_of_atoms_that_moved_over_0.15_angstrom": {"Al19": [9.78, -0.29, 11.01], "La22": [10.54, 4.7, 9.56], "La23": [2.99, 1.99, 0.61], "La27": [1.56, 6.2, 11.4], "La39": [1.42, 3.17, 6.88], "O42": [11.44, 2.78, 8.42], "O57": [11.22, 0.72, 11.27], "O58": [-0.24, 0.09, 8.5], "O61": [11.92, 3.26, 11.0], "O94": [4.06, 1.19, 2.51], "Nb105": [12.05, 1.63, 9.74]}}, {"charge": "+1", "unpaired_electrons": 1, "carriers": "on or beside the defect", "lowest_of_the_charges_tried_at_fermi_levels": "above 3.99 eV and below 4.43 eV", "formation_energy_in_r2scan_ev": -0.59, "correction_included_in_hse06_ev": 0.26, "bonds_of_the_added_Nb": "O at 1.86, O at 1.94, O at 1.99, O at 2.06, O at 2.27 Å", "atoms_with_most_spin": [{"atom": "Nb105", "spin": 0.72}], "unpaired_electrons_tried_in_either_method": [1], "starts": {"HSE06": 1, "r²SCAN": 8}, "largest_force_ev_per_angstrom": 0.018, "relaxed_positions_of_atoms_that_moved_over_0.15_angstrom": {"La22": [10.57, 4.68, 9.57], "La23": [2.86, 1.99, 0.53], "La28": [11.58, 3.07, 1.98], "La39": [1.41, 3.14, 6.96], "O42": [11.51, 2.87, 8.44], "O57": [11.13, 0.84, 11.34], "O61": [12.13, 3.47, 11.1], "O87": [1.83, 1.87, 9.29], "Nb105": [12.11, 1.61, 9.79]}}, {"charge": "0", "unpaired_electrons": 2, "carriers": "on or beside the defect", "lowest_of_the_charges_tried_at_fermi_levels": "above 4.43 eV and below 5.07 eV", "formation_energy_in_r2scan_ev": 2.95, "bonds_of_the_added_Nb": "O at 1.99, O at 2.00, O at 2.06, O at 2.08, O at 2.30 Å", "atoms_with_most_spin": [{"atom": "Nb105", "spin": 1.26}, {"atom": "O42", "spin": 0.11, "from_the_added_atom_angstrom": 2.1, "bonds": "Nb at 2.06, La at 2.26, La at 2.29 Å"}], "other_minima": [{"uncorrected_energy_over_this_in_hse06_ev": 0.34, "unpaired_electrons": 0}], "unpaired_electrons_tried_in_either_method": [0, 2], "starts": {"HSE06": 2, "r²SCAN": 11}, "largest_force_ev_per_angstrom": 0.041, "relaxed_positions_of_atoms_that_moved_over_0.15_angstrom": {"Al19": [9.75, -0.26, 11.04], "La39": [1.44, 3.11, 7.01], "O42": [11.63, 2.96, 8.38], "O49": [3.78, 3.14, 7.45], "O57": [11.08, 0.84, 11.43], "O58": [-0.26, 0.01, 8.54], "O61": [12.27, 3.49, 11.17], "O87": [1.86, 1.99, 9.2], "Nb105": [12.07, 1.6, 9.87]}}, {"charge": "−1", "unpaired_electrons": 1, "carriers": "on or beside the defect", "lowest_of_the_charges_tried_at_fermi_levels": "above 5.07 eV", "formation_energy_in_r2scan_ev": 7.12, "correction_included_in_hse06_ev": -0.04, "bonds_of_the_added_Nb": "O at 1.99, O at 2.06, O at 2.11, O at 2.16, O at 2.29 Å", "atoms_with_most_spin": [{"atom": "Nb105", "spin": 0.79}], "other_minima": [{"uncorrected_energy_over_this_in_hse06_ev": -0.23, "unpaired_electrons": 3, "carriers": "some trapped elsewhere in the film"}], "unpaired_electrons_tried_in_either_method": [1, 3], "starts": {"HSE06": 2, "r²SCAN": 12}, "largest_force_ev_per_angstrom": 0.025, "relaxed_positions_of_atoms_that_moved_over_0.15_angstrom": {"Al19": [9.73, -0.25, 11.04], "La23": [2.61, 1.96, 0.33], "La28": [11.58, 3.06, 2.01], "La39": [1.44, 3.1, 7.04], "O42": [11.69, 3.06, 8.39], "O49": [3.8, 3.15, 7.44], "O53": [11.67, 9.55, 5.93], "O57": [11.01, 0.88, 11.48], "O58": [-0.28, 0.02, 8.56], "O61": [12.34, 3.51, 11.2], "O87": [1.88, 1.98, 9.17], "O101": [8.56, -0.1, 1.26], "Nb105": [12.05, 1.61, 9.95]}}]}